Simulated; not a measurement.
{"formula": "FeRuTe4", "space_group": "P2/m", "property": "Seebeck coefficient against doping and temperature", "of": {"carriers": "holes"}, "method": {"name": "Boltzmann equation at a constant relaxation time, on HSE06's bands with spin–orbit coupling", "program": "The DFT code and BoltzTraP2 26.3.1", "known_error": "In our tests on 16 doped crystals with gaps under 1 eV in r²SCAN, it missed 66 measured coefficients by 20 μV/K in the median, and nine in ten by under 70. Our tests had bands that were fitted to HSE06's levels at fewer k-points."}, "notes": ["Each mass is that of one parabolic band with as many holes and the same conductivity or Seebeck coefficient. Those are of the holes alone, and count the undoped crystal's own among them.", "The values without an axis are for grains of all orientations side by side. In so low a symmetry the axes are the conductivity's principal ones, which are found anew at each doping and temperature.", "While one sign of carrier conducts, the coefficient depends on how the relaxation time changes with energy, and not on its length. The second set of values has scattering in proportion to the density of states, which in doped crystals missed measurements by more, nearly always falling short, and sometimes had the wrong sign.", "The highest power factor is sought among the dopings of 10¹⁷ to 10²¹ per cm³ that give the coefficient the carriers' own sign, and leave the Fermi level within 0.5 eV of the gap.", "Doping only moves the Fermi level in the static crystal's bands, which is crude at 10²¹ per cm³. Phonon drag and polarons are left out, and whether the crystal can be so doped or so heated isn't calculated."], "caution": "Some of these results are doubtful; see the notes after them.", "structure": {"cell": {"a": 5.299, "b": 3.96, "c": 6.347, "beta": 90.15}, "sites": [["Fe", "1a", 0, 0, 0], ["Ru", "1h", 0.5, 0.5, 0.5], ["Te", "2m", 0.2161, 0, 0.3603], ["Te", "2n", 0.2732, 0.5, 0.8695]], "relaxed_in": "r²SCAN", "starting_structure": "a calculated one from the Open Quantum Materials Database"}, "values": {"net_doping_per_cm3": [1e+18, 1e+19, 1e+20, 1e+21], "seebeck_coefficient_microvolt_per_K": {"300 K": [416, 224, 77, 21], "600 K": [510, 314, 139, 42], "900 K": [485, 371, 188, 66]}, "seebeck_coefficient_with_scattering_by_density_of_states_microvolt_per_K": {"300 K": [364, 175, 38, -3], "600 K": [450, 254, 80, -11], "900 K": [481, 304, 118, -8]}, "seebeck_coefficient_by_axis_microvolt_per_K": {"best conducting": {"300 K": [416, 224, 77, 19], "600 K": [510, 315, 139, 42], "900 K": [505, 372, 189, 67]}, "second": {"300 K": [413, 222, 74, 29], "600 K": [502, 306, 127, 58], "900 K": [450, 354, 167, 84]}, "third": {"300 K": [419, 228, 82, 13], "600 K": [520, 324, 152, 16], "900 K": [486, 389, 208, 31]}}, "conductivity_over_relaxation_time_1e18_per_ohm_m_s": {"300 K": [0.081, 0.8, 6.9, 32], "600 K": [0.07, 0.7, 6.2, 31], "900 K": [0.07, 0.59, 5.3, 29]}, "conductivity_over_relaxation_time_by_axis_1e18_per_ohm_m_s": {"best conducting": {"300 K": [0.12, 1.2, 10, 48], "600 K": [0.1, 1.0, 9.1, 46], "900 K": [0.1, 0.86, 7.8, 43]}, "second": {"300 K": [0.073, 0.72, 6.0, 31], "600 K": [0.062, 0.61, 5.2, 29], "900 K": [0.059, 0.49, 4.2, 28]}, "third": {"300 K": [0.051, 0.5, 4.6, 17], "600 K": [0.046, 0.46, 4.3, 17], "900 K": [0.05, 0.41, 3.9, 16]}}, "undoped_seebeck_coefficient_microvolt_per_K": {"600 K": 260, "900 K": 182}, "undoped_seebeck_coefficient_with_scattering_by_density_of_states_microvolt_per_K": {"600 K": 716, "900 K": 504}, "undoped_seebeck_coefficient_by_axis_microvolt_per_K": {"best conducting": {"600 K": 339, "900 K": 278}, "second": {"600 K": 146, "900 K": 9}, "third": {"600 K": 250, "900 K": 226}}, "undoped_conductivity_over_relaxation_time_1e18_per_ohm_m_s": {"600 K": 0.00077, "900 K": 0.033}, "undoped_conductivity_over_relaxation_time_by_axis_1e18_per_ohm_m_s": {"best conducting": {"600 K": 0.0011, "900 K": 0.044}, "second": {"600 K": 0.0007, "900 K": 0.031}, "third": {"600 K": 0.00054, "900 K": 0.023}}, "undoped_carriers_of_each_sign_per_cm3": {"600 K": 7400000000000000.0, "900 K": 3.8e+17}, "fermi_level_below_the_valence_band_top_eV": {"300 K": [-0.06, 0.01, 0.13, 0.42], "600 K": [-0.18, -0.06, 0.1, 0.4], "900 K": [-0.32, -0.15, 0.06, 0.38]}, "conductivity_mass_in_electron_masses": {"300 K": [0.35, 0.35, 0.41, 0.88], "600 K": [0.4, 0.41, 0.46, 0.92], "900 K": [0.48, 0.48, 0.53, 0.97]}, "seebeck_mass_in_electron_masses": {"300 K": [0.55, 0.55, 0.57, 0.7], "600 K": [0.57, 0.57, 0.59, 0.71], "900 K": [0.6, 0.6, 0.62, 0.75]}, "highest_power_factor_over_relaxation_time_1e10_W_per_m_K2_s": {"300 K": 4.8, "600 K": 12, "900 K": 19}, "doping_at_that_power_factor_per_cm3": {"300 K": 3e+19, "600 K": 9e+19, "900 K": 2e+20}, "seebeck_coefficient_at_that_power_factor_microvolt_per_K": {"300 K": 138, "600 K": 149, "900 K": 156}, "gap_of_these_bands_eV": 0.95}, "ground_state": {"method": "r²SCAN", "program": "dft", "energy_above_hull_meV_per_atom": 20, "magnetic_order": "none"}, "notes_on_the_results": {"notes": ["HSE06's levels were calculated at every k-point. A rough fit to them, from r²SCAN's bands, served only to choose the first of those k-points.", "The bands have a gap of 0.95 eV, against a gap of 0.40 eV in r²SCAN with spin–orbit coupling. HSE06 was made self-consistent on a thin k-mesh, which can widen a narrow gap by about 0.05 eV.", "Within 0.3 eV of their top, the valence bands have maxima at a point near k = (0.33, 0, −0.05) (2 valleys). Here k is in the reciprocal axes of the conventional cell. Valleys with a barrier of under 15 meV between them count as one. Where two bands cross, the interpolation can make the crossing look like a valley.", "The sums count the calculated bands' states within 1.2 eV of the band edges, with BoltzTraP2's limit on the Fermi function's argument (fd._FD_XMAX) set to 60. For the second set, our script finds the mean squared velocity at each energy in bins of 0.005 meV, on up to eight randomly shifted k-meshes.", "BoltzTraP2 interpolated the bands from 608 k-points that symmetry leaves distinct, and misses further points near the edges by about 1 meV. As a check, the sums were repeated with those further points in the interpolation, with other random shifts. That changes the given tables of Seebeck coefficients and conductivities by 1% or less, with a coefficient's size taken as at least 86 μV/K and at most 500.", "The undoped crystal's own electrons and holes change the coefficient by 10 μV/K or more up to 10¹⁸ per cm³ at 900 K, and the second set's often at heavier doping and lower temperature too. Those values hang on the gap, and on giving electrons and holes the same relaxation time.", "The undoped values hang on the gap, and the coefficient above all on the assumption that electrons and holes have the same relaxation time. At 600 K they hold only for a perfect crystal, since a real one's defects can outnumber so few carriers. At 300 K so few carriers cross the gap that they aren't given.", "The remaining notes are on the crystal's structure and ground state.", "In r²SCAN, a gap as narrow as this crystal's is often half the real one, or less."]}, "run_times": {"this_property": ["r²SCAN+SOC single point with band energies, 9 runs (6 atoms, 144 k-points): from 9 s (bands at 15 k-points) to 26 s (bands at 102 k-points) on 16 vCPUs (Intel Xeon), summing to 2.9 min.", "Gaussian-process model of a hybrid's correction to the bands, 5 runs: 1 to 2 s each on 4 vCPUs (Intel Xeon), summing to 9 s.", "HSE06+SOC single point with band energies, 4 runs (6 atoms, 32 k-points, light settings): from 60 s to 94 s (both of those: bands at 16 k-points) on 16 vCPUs (Intel Xeon), summing to 5.3 min.", "HSE06+SOC single point with band energies, 6 runs (6 atoms, 32 k-points, light settings): from 6.3 min (bands at 58 k-points) to 19 min (bands at 161 k-points) on 16 vCPUs (Intel Xeon), summing to 72 min.", "BoltzTraP2, band interpolation and Boltzmann transport, 2 runs (6 atoms, 7 bands): 9 s (608 irreducible k-points) and 15 s (648 irreducible k-points) on 4 vCPUs (AMD EPYC).", "BoltzTraP2, band interpolation and search for valleys (6 atoms, 7 bands, 608 irreducible k-points): 5 s on 4 vCPUs (AMD EPYC).", "Together these used 22 vCPU-hours."]}}